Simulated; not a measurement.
{"formula": "ZrPt2Au", "space_group": "I-4m2", "property": "Mössbauer parameters", "of": {"nucleus": "197Au"}, "method": {"name": "r²SCAN", "program": "dft", "known_error": "Those of linear gold(I) were 11 to 38% too small, and those of square-planar gold(III) up to 1.9 mm/s off, most of all where the measured one is near zero."}, "notes": ["Spin–orbit coupling is left out, which can move the gradients at and beside Pt and Au. In our tests it moved some heavy elements' by next to nothing, and Bi's in Bi₂Se₃ by over half."], "caution": "Some of these results are doubtful; see the notes after them.", "structure": {"cell": {"a": 3.973, "c": 8.545}, "sites": [["Zr", "2a", 0, 0, 0], ["Pt", "2b", 0, 0, 0.5], ["Pt", "2c", 0, 0.5, 0.25], ["Au", "2d", 0, 0.5, 0.75]], "relaxed_in": "r²SCAN", "starting_structure": "a calculated one from the Alexandria database"}, "values": {"sites": {"Au": {"isomer_shift_mm_per_s": null, "quadrupole_splitting_mm_per_s": -0.01}}}, "ground_state": {"method": "r²SCAN", "program": "dft", "energy_above_hull_meV_per_atom": 53, "magnetic_order": "none"}, "notes_on_the_results": {"notes": ["The parameters are for atoms at rest. Velocities are for the γ ray of 77.3 keV. The splitting has the sign of eQVzz, for the ground level's tabulated quadrupole moment Q of +547 mb (Stone, IAEA, INDC(NDS)-0833, 2021).", "At Au the isomer shift comes out as +2.08 mm/s.", "At Au, a coarser mesh of k-points changes the quadrupole splitting by 0.01 mm/s.", "So its gradient, in 10²¹ V/m², isn't given as a value: Vzz = −0.092 along c and η = 0.", "By Löwdin's projections in the DFT code, Au's d orbitals hold 9.56 electrons, and dxy + dx²−y² − (dxz + dyz)/2 − dz² is 0.00, with z along the axis of Vzz. These counts move charge from anions to cations, so they compare only between sites with like neighbours, and to about 0.03 electron. A positive imbalance makes Vzz more positive, but uneven p orbitals, which aren't counted, often outweigh it.", "The isomer shift is against a source in Pt, from the density at the nucleus by a straight line that is fitted to the measured shifts of 12 sites. It misses those by nearly a fifth of their range, so the shift isn't given as a value."]}, "run_times": {"this_property": ["r²SCAN single point with electric field gradients (4 atoms, 16,000 k-points): 2.5 min on 4 vCPUs (Intel Xeon).", "r²SCAN single point with electric field gradients on a coarser k-mesh as a check (4 atoms, 6,615 k-points): 68 s on 4 vCPUs (Intel Xeon).", "r²SCAN single point (4 atoms, 3,200 k-points): 41 s on 4 vCPUs (Intel Xeon).", "Together these used 17 vCPU-minutes."]}}